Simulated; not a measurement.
{"step": "AlH(Me-amd)* → AlH* + Me-amd*", "abbreviations": {"Me-amd": "N,N'-dimethylacetamidinate, C4H9N2"}, "face": "RuAl(110)", "about": "Part of a network of reactions for the thermal atomic layer deposition of RuAl on itself. The slab was cut from the crystal at rev-vdW-DF2's lattice (a = 2.993 Å), and is 6.3 Å thick, with its lowest 50% of atoms held and Al and Ru outermost. In rev-vdW-DF2 its surface energy is 42% above that of the lowest face that was tried, (100), at chemical potentials midway between those of the film's equilibria with its two neighbouring solids. In rev-vdW-DF2's tests of this slab with Cl, CO and an adatom, a finer k-mesh than the energies' moved an energy of adsorption by up to 0.007 eV (0.4%), a wider cell (where the site was the same) by 0.01 eV (0.6%), and more held layers by 0.05 eV (2.7%), where the percentages are of those energies' mean size. The clean slab has no moment in rev-vdW-DF2, but r²SCAN+rVV10 has a magnetic state that is 1 meV an atom lower, which isn't used.", "method": "Plane-wave PAW DFT in our DFT code. rev-vdW-DF2 made the structures and vibrations, from starts that learned potentials proposed, and r²SCAN+rVV10, optB88-vdW and RPBE are single points on those structures. optB88-vdW is close kin to rev-vdW-DF2, so their agreement shows little, and RPBE has no dispersion, so it binds large fragments too weakly. A star marks what is adsorbed. Each fragment is alone in its cell on a clean face, where a film that grows is crowded and rough. Energies are electronic, with no zero-point energy unless they say so. The slab is Al32Ru32, with its lowest 32 atoms held, in a cell of 1.01 nm² by 25 Å, with a dipole correction. Its k-mesh is 2×2 shifted for structures and 3×3 for energies, which are extrapolated from a Gaussian smearing of 0.2 eV. Each energy had a search for lower electronic states. rev-vdW-DF2's also tested for a magnet, and the other methods have spin only where it found one. Wavenumbers are with the slab held still, so by the reduced mass the stretch of a bond to one of its atoms is too low, by up to about half where that atom is much the lighter. Reactants and products are each at their lowest found, and apart, from runs that aren't among those timed here. Atoms count as bonded within 1.22 times the sum of their covalent radii plus 0.1 Å, and hollows of different stacking aren't told apart.", "search": "The learned potential PET-MAD began 32 scans, and refined the lowest, which it also tried at 24 other places. Another learned potential climbed from 32 copies of the lowest tops. DFT tried 1 of the lowest paths, and a lower one may exist. Moves between sites and conformers are taken to be faster than the step. One calculator jumped between all these structures, which is the likely cause of any warning on its trajectory's energy.", "known_errors": ["Against 15 barriers of small molecules on Ru, Rh, Ir and NiAl, derived from measurements (three are those of functionals that match molecular beams, one of them RPBE), the mean absolute error was 0.41 eV (46% of the mean size) in rev-vdW-DF2, 0.50 (55%) in r²SCAN+rVV10, 0.35 (39%) in optB88-vdW and 0.16 (18%) in RPBE. On average rev-vdW-DF2 put the 7 from the gas 0.56 eV (77%) too low, the 5 splittings on the surface 0.29 eV (31%) too low and the 3 recombinations 0.28 eV (22%) too high. In rev-vdW-DF2, 29 differences between them of over 0.2 eV (0.87 on average) were 58% off, and 86% had the right sign. So rev-vdW-DF2 missed our pass mark (0.2 eV and 25%, with differences under 50% off and 85% right in sign). RPBE met it. Trends between faces are barely tested. No measured case had a halogen, a precursor or a large ligand, or was on Mo or a silicide.", "In all 26 whole reactions that were checked against tabulated enthalpies (of metal halides, carbonyls and RuO₄), all four methods put the way from the gaseous precursor to the film too far uphill, by a mean 1.6 to 1.9 eV a molecule (47% to 57% of the mean size). Their spread doesn't show this error, and how it's shared among the steps is unknown.", "A random 162 steps were searched again on PET-MAD alone, about three times as hard and from another seed. In rev-vdW-DF2 its top was over 0.1 eV lower (about 14% of a typical barrier) in 24, and that much higher in 11. Only 10 of the lower ones were converged saddles that lead to the products, and those were at most 0.5 eV lower.", "As a test of the program alone, VASP made r²SCAN+rVV10 single points on the same structures for 1099 steps of smaller fragments without spin. Its barriers differed from our DFT code's by a mean 0.004 eV (0.6% of their mean size), and by at most 0.03."], "outcome": "On the lowest proposed path DFT couldn't converge this step's saddle, so the barrier is only an estimate, which may be too high or too low. The top is no stationary point: DFT relaxed it with its reacting coordinates held where PET-MAD's path was highest, and with springs on any other bond within the adsorbate that was about to part. ", "reaction_energy_eV": {"rev-vdW-DF2": 0.62, "r²SCAN+rVV10": 0.73, "optB88-vdW": 0.72, "RPBE": 1.3, "range": "0.68 eV, 81% of their mean size (0.11 eV without RPBE)", "signs": "agree"}, "in_rev-vdW-DF2": {"apart": {"AlH(Me-amd)*": "Al to 2 Al and 2 Ru; H to 1 Ru", "AlH*": "Al to 2 Al and 2 Ru; H to 1 Ru", "Me-amd*": "N to 1 Ru (×2)"}, "at_the_top": {"bonds_to_the_slab_Å": {"Al1–Ru(s)": [2.42, 2.53], "Al1–Al(s)": [2.71, 2.96], "N6–Al(s)": [2.06], "N12–Ru(s)": [2.22], "N12–Al(s)": [2.4]}, "own_bonds_Å": {"Al1–N6": 2.37, "C2–N6": 1.47, "N6–C7": 1.36, "C7–C8": 1.5, "C7–N12": 1.34, "N12–C13": 1.47, "Al1–H17": 1.61}, "bader_charge_e": 0.27, "bader_charges_e": {"Al1": 1.83, "C2": 0.31, "N6": -1.38, "C7": 0.92, "C8": 0.02, "N12": -1.21, "C13": 0.3}, "work_function_eV": {"clean": 4.91, "with_it": 3.75}, "d_band_centre_of_the_bonded_atoms_when_clean_eV": -0.83, "largest_move_of_a_slab_atom_Å": 0.2, "wavenumbers_cm-1": "79i 44 74 99 101 141 189 192 210 223 236 271 305 323 351 421 474 519 523 574 589 783 931 995 1013 1068 1073 1082 1099 1133 1332 1341 1359 1384 1392 1395 1410 1419 1428 1442 1464 1793 2726 2779 2920 2927 2944 2990 2992 3007 3080"}}, "run_times": ["a search for a fragment's poses with the learned potential PET-MAD (81 atoms): 808 s on 16 vCPUs (Intel Xeon).", "a search for a step's saddles with the learned potential PET-MAD (81 atoms): 2,277 s on 16 vCPUs (Intel Xeon).", "rev-vdW-DF2 search for a saddle and its ends in our DFT code, with the learned potential PET-MAD choosing the steps (81 atoms): 5,688 s on 16 vCPUs (Intel Xeon).", "rev-vdW-DF2 relaxation of a slab in our DFT code (64 atoms): 22 s on 16 vCPUs (AMD EPYC).", "rev-vdW-DF2 single point on a slab in our DFT code, with a search for lower electronic states, 3 runs (64 to 81 atoms): 15 to 615 s each on 16 vCPUs (AMD EPYC, Intel Xeon).", "r²SCAN+rVV10 single point on a slab in our DFT code, with a search for lower electronic states, 2 runs (64 to 81 atoms): 202 to 316 s each on 16 vCPUs (Intel Xeon).", "optB88-vdW single point on a slab in our DFT code, with a search for lower electronic states, 2 runs (64 to 81 atoms): 29 to 30 s each on 16 vCPUs (AMD EPYC).", "RPBE single point on a slab in our DFT code, with a search for lower electronic states, 2 runs (64 to 81 atoms): 24 to 29 s each on 16 vCPUs (AMD EPYC).", "searches for saddles and their ends with a learned potential, and not DFT (81 atoms): 36 s on one shared H100.", "rev-vdW-DF2 force constants of an adsorbate by finite differences in our DFT code, 3 runs (81 atoms): 286 to 711 s each on 16 vCPUs (AMD EPYC, Intel Xeon)."]}